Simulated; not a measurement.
{"formula": "Rb2GeBr2Cl4", "space_group": "I4/mmm", "property": "electric field gradients and quadrupole couplings", "method": {"name": "r²SCAN+rVV10", "program": "dft", "known_error": "In our tests on 74 crystals, 83 quadrupole couplings of various elements lay typically 10% from the measured ones, and within 25% four times in five, though small ones can be far off."}, "notes": ["The gradients are for atoms at rest. Vzz is the tensor's principal value of largest size. A coupling is the size of eQVzz/h, for the isotope's tabulated quadrupole moment Q (Stone, IAEA, INDC(NDS)-0833, 2021).", "The remaining notes are on the crystal's structure and ground state.", "The gap of a halide in r²SCAN+rVV10 is typically 25 to 35% too narrow, by our tests."], "structure": {"cell": {"a": 7.117, "c": 9.954}, "sites": [["Rb", "4d", 0, 0.5, 0.25], ["Ge", "2a", 0, 0, 0], ["Br", "4e", 0, 0, 0.2485], ["Cl", "8h", 0.23, 0.23, 0]], "relaxed_in": "r²SCAN+rVV10", "starting_structure": "a calculated one from the Alexandria database"}, "values": {"sites": {"Rb": {"Vzz_1e21_V_per_m2": 0.61, "asymmetry": 0.0, "isotope": "87Rb", "quadrupole_coupling_size_MHz": 1.97, "highest_NQR_line_MHz": 0.987}, "Ge": {"Vzz_1e21_V_per_m2": -0.24, "asymmetry": 0.0, "isotope": "73Ge", "quadrupole_coupling_size_MHz": 1.16, "highest_NQR_line_MHz": 0.193}, "Br": {"Vzz_1e21_V_per_m2": 41.9, "asymmetry": 0.0, "isotope": "79Br", "quadrupole_coupling_size_MHz": 313, "highest_NQR_line_MHz": 157}, "Cl": {"Vzz_1e21_V_per_m2": 19.6, "asymmetry": 0.02, "Vzz_axis": "at right angles to c (towards a neighbouring Ge)", "isotope": "35Cl", "quadrupole_coupling_size_MHz": 38.8, "highest_NQR_line_MHz": 19.4}}}, "ground_state": {"method": "r²SCAN+rVV10", "program": "dft", "energy_above_hull_meV_per_atom": 6, "magnetic_order": "none"}, "notes_on_the_results": {"notes": ["Among the atoms of Cl, Vzz lies along 2 different directions.", "By Löwdin's projections, Cl's p orbital along the axis of Vzz holds 1.57 electrons, and the two across it 1.95 each on average. These counts move charge from anions to cations, so they compare only between sites with like neighbours, and to about 0.03 electron. In our tests such counts followed large changes of a gradient, but not always those of about 10%."]}, "run_times": {"this_property": ["r²SCAN+rVV10 single point with electric field gradients (9 atoms, 144 k-points): 19 s on 4 vCPUs (Intel Xeon).", "r²SCAN+rVV10 single point (9 atoms, 144 k-points): 15 s on 4 vCPUs (Intel Xeon).", "Together these used 2.3 vCPU-minutes."]}}